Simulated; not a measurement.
{"formula": "C18H10S2", "space_group": "P2_1/c", "property": "Bader charges", "method": {"name": "r²SCAN+rVV10, with Bader's analysis of the density", "program": "our DFT code", "known_error": "In our tests on over 100 crystals, our DFT code's and VASP's mean charges of an element differed by 0.01 e in the median, and by about 0.3 e at most, in perchlorates, where our DFT code's match a calculation with all the electrons."}, "notes": ["Sites are numbered by element in the order of the structure's list, and are given only where an element's atoms differ by 0.05 e or more.", "A Bader charge is not an oxidation state: in a salt it's usually smaller, and in an alloy it also counts how the atoms share the space.", "Our own script averages the atoms' charges, and gives any maximum of the density on a bond between two like atoms of a non-metal or metalloid to those atoms.", "The remaining notes are on the crystal's structure and ground state.", "In a crystal of molecules, the gap in r²SCAN+rVV10 was typically 35 to 45% narrower than by G₀W₀ in our tests."], "values": {"mean_charges_e": {"C": -0.06, "H": 0.06, "S": 0.26}, "charges_of_unlike_sites_e": {"C1": -0.02, "C2": 0.02, "C3": 0.0, "C4": -0.22, "C5": -0.04, "C6": 0.02, "C7": -0.27, "C8": -0.04, "C9": 0.0, "H1": 0.05, "H2": 0.04, "H3": 0.1, "H4": 0.05, "H5": 0.06}, "mean_basin_volumes_Å3": {"C": 10.6, "H": 6.6, "S": 24.9}}, "structure": {"cell": {"a": 12.434, "b": 3.916, "c": 14.842, "beta": 121.82}, "sites": [["C", "4e", 0.0326, 0.1768, 0.4359], ["C", "4e", 0.0924, 0.5757, 0.1064], ["C", "4e", 0.1265, 0.1043, 0.5406], ["C", "4e", 0.1911, 0.6391, 0.2129], ["C", "4e", 0.2547, 0.2075, 0.5833], ["C", "4e", 0.3161, 0.5364, 0.2532], ["C", "4e", 0.3341, 0.7127, 0.9022], ["C", "4e", 0.3467, 0.1394, 0.6857], ["C", "4e", 0.3969, 0.6253, 0.362], ["H", "4e", 0.0582, 0.1805, 0.8872], ["H", "4e", 0.2763, 0.1505, 0.0318], ["H", "4e", 0.3718, 0.6143, 0.9813], ["H", "4e", 0.4434, 0.2226, 0.7175], ["H", "4e", 0.4972, 0.5687, 0.4086], ["S", "4e", 0.1754, 0.6632, 0.8091]], "relaxed_in": "r²SCAN+rVV10", "starting_structure": "a measured one from the Crystallography Open Database"}, "ground_state": {"method": "r²SCAN+rVV10", "program": "our DFT code", "energy_above_hull_meV_per_atom": 159, "magnetic_order": "none"}, "run_times": {"this_property": ["Our DFT code, r²SCAN+rVV10 single point with Bader charges (60 atoms, 72 k-points): 30 s on 16 vCPUs (AMD EPYC)."]}}